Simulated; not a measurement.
{"material": "amorphous Si₈₆Ti₁₄ oxide", "family": "silicate glasses and oxynitrides", "design": {"base": "Si", "second": "Ti", "second_percent": 14, "third": null, "third_percent": 0, "fourth": null, "fourth_percent": 0, "nitrogen": 0}, "nominal_atomic_percent": {"O": 66.67, "Si": 28.67, "Ti": 4.67}, "method": "One cell of this glass, which learned potentials quenched from the melt and DFT then relaxed. One cell's values scatter about the glass's. Springs kept the hot anions from pairing. So fast a quench leaves more disorder than a real glass has, and the composition may really crystallise or unmix. VASP then calculated the cells in r²SCAN+rVV10 at one k-point, without spin. A cell counts as relaxed if no force is over 0.15 eV/Å. A learned potential proposes how the ions follow a strain or a field, and directions in which it slides are pinned. That can leave one cell's modulus a fifth too high. The moduli are Voigt's averages, an upper bound. Neighbours are counted within 1.32 times the cation's usual distance to its three nearest anions, and their means are over the cations. The mean bond length averages each kind of bond's median. The formation energy is from the elements' crystals and molecules, whose runs had their own cutoff and k-meshes, with no correction. The electrons' responses are plain r²SCAN's. The spectrum is of independent electrons on a finer mesh, with the empty bands raised by HSE06's shift. Tauc's line is fitted where α is 30,000 to 100,000 per cm, and no gap is given where it ends well below the cells' lowest transitions. The index is at 633 nm, from ε∞ in a finite field, with that spectrum's dispersion.", "check_against_measurements": {"summary": "Against measurements on dense films and bulk glasses of oxides and oxynitrides, this method's mean error, and its root-mean-square error in a change, were: density 1% low and 5% (45 cases); Young's modulus 18% low and 21% (29 cases); index 1% high and 3% (34 cases); dielectric constant κ 3% low and 37% (76 cases); Tauc gap 13% low and 23% (31 cases, and 1 with no value). Over amorphous materials of all sorts, they were 1% high and 2% for 50 bond lengths, and 1% high and 13% for 53 coordination numbers. No formation energy or thermal conductivity was compared.", "properties": {"density": {"bar": "met", "least_change_taken_as_resolved": "12%"}, "Young's modulus": {"bar": "missed, with an error in a change of 21% (23% among films), against a bar of 11% and 64% for predicting no change", "least_change_taken_as_resolved": "26%"}, "refractive index": {"bar": "missed, with an error in a change of 4.1% among films, against a bar of 3.5% and 19% for predicting no change", "least_change_taken_as_resolved": "7%"}, "dielectric constant κ": {"bar": "missed, with an error in a change of 37% (45% among films), against a bar of 15% and 90% for predicting no change", "least_change_taken_as_resolved": "57%"}, "Tauc gap": {"bar": "missed, with an error in a change of 23%, against a bar of 9% and 39% for predicting no change", "least_change_taken_as_resolved": "26%"}, "mean bond length": {"bar": "missed, with an error in a change of 2.7% among films, against a bar of 2% and 22% for predicting no change", "least_change_taken_as_resolved": "4%"}, "mean coordination number": {"bar": "missed, with an error in a change of 13% (15% among films), against a bar of 10% and 69% for predicting no change", "least_change_taken_as_resolved": "17%"}}}, "atoms_in_the_cell": {"O": 66, "Si": 28, "Ti": 5}, "density_g_per_cm3": 2.406, "youngs_modulus_gpa": 58.225, "mean_coordination": 4.03, "mean_bond_length_angstrom": 1.651, "formation_energy_ev_per_atom": -2.996, "static_dielectric_constant": 4.525, "refractive_index": 1.558, "tauc_gap_ev": 5.603, "bulk_modulus_gpa": 36.456, "shear_modulus_gpa": 23.595, "electronic_dielectric_constant": 2.386, "hse06_gap_between_levels_at_gamma_ev": 5.748, "failures": [], "structure_from_the_learned_potential": {"cubic_cell_side_angstrom": 11.319, "positions_angstrom": {"O": [[9.023, 2.85, 4.717], [2.166, 5.427, 5.207], [8.689, 6.375, 7.282], [2.717, 4.458, 2.811], [5.015, 1.238, 10.818], [10.437, 0.116, 8.425], [8.498, 8.109, 0.45], [8.507, 8.359, 3.2], [5.241, 5.789, 10.122], [1.413, 9.867, 7.156], [10.551, 9.106, 9.086], [10.487, 1.24, 0.582], [2.646, 5.413, 7.718], [6.976, 7.612, 8.879], [6.308, 9.928, 1.311], [9.112, 10.658, 1.685], [7.308, 0.869, 6.321], [10.14, 7.482, 5.54], [8.143, 9.809, 8.079], [1.664, 1.054, 7.638], [7.334, 3.237, 2.795], [3.74, 8.757, 5.331], [3.614, 3.421, 0.472], [3.225, 6.038, 0.328], [6.234, 3.099, 7.039], [1.735, 10.056, 10.109], [5.282, 7.66, 0.642], [7.355, 4.956, 9.101], [1.565, 2.354, 1.359], [4.615, 8.877, 2.914], [0.794, 3.681, 8.294], [7.011, 0.753, 3.642], [3.538, 9.623, 0.669], [7.146, 1.412, 8.877], [11.226, 2.392, 6.201], [1.159, 4.877, 0.849], [9.059, 5.163, 3.299], [2.516, 3.134, 6.401], [4.589, 4.764, 5.958], [3.757, 10.995, 6.667], [5.78, 10.401, 5.093], [6.124, 3.523, 11.138], [3.539, 7.978, 9.998], [6.171, 10.113, 9.717], [9.232, 6.582, 9.818], [8.854, 2.778, 7.328], [0.459, 0.562, 2.797], [7.077, 4.626, 5.018], [0.487, 5.837, 3.29], [8.875, 10.814, 10.41], [8.419, 10.235, 5.107], [10.145, 4.753, 5.932], [1.174, 5.867, 9.831], [10.702, 3.13, 2.379], [5.233, 2.007, 1.959], [2.753, 7.15, 3.385], [0.09, 6.223, 7.553], [10.101, 5.997, 0.89], [1.609, 0.219, 5.112], [5.427, 2.658, 4.524], [2.175, 9.75, 3.351], [1.433, 7.826, 0.243], [5.571, 9.137, 7.333], [11.043, 9.805, 4.159], [7.702, 1.191, 0.377], [7.519, 5.665, 0.286]], "Si": [[0.116, 1.795, 1.809], [6.236, 2.115, 3.206], [1.196, 2.563, 7.164], [4.982, 2.557, 0.451], [3.278, 8.631, 3.768], [2.524, 8.92, 10.914], [4.376, 6.877, 10.88], [2.059, 5.717, 3.642], [5.825, 3.784, 5.637], [6.555, 4.931, 10.521], [8.854, 6.581, 0.07], [1.648, 6.216, 11.311], [6.684, 9.166, 8.509], [9.108, 0.401, 0.462], [9.406, 10.285, 8.963], [10.13, 6.238, 6.56], [0.984, 10.752, 3.827], [8.049, 6.391, 8.73], [2.326, 3.781, 1.375], [8.155, 4.011, 3.95], [2.162, 11.192, 6.581], [9.82, 3.179, 6.089], [7.156, 11.24, 5.037], [7.403, 2.044, 7.416], [4.72, 9.793, 6.128], [3.032, 4.678, 6.325], [1.147, 5.296, 8.347], [4.925, 9.084, 1.351]], "Ti": [[10.567, 4.969, 2.317], [9.546, 8.921, 4.576], [0.572, 10.279, 8.701], [6.599, 0.496, 10.336], [8.001, 9.244, 1.717]]}}, "structure_relaxed_by_dft": {"cubic_cell_side_angstrom": 11.284, "positions_angstrom": {"O": [[9.004, 2.839, 4.675], [2.117, 5.39, 5.211], [8.636, 6.34, 7.219], [2.687, 4.436, 2.819], [4.971, 1.237, 10.752], [10.388, 0.106, 8.379], [8.474, 8.121, 0.368], [8.53, 8.261, 3.14], [5.205, 5.747, 10.134], [1.413, 9.816, 7.152], [10.531, 9.072, 9.065], [10.45, 1.247, 0.573], [2.637, 5.405, 7.715], [6.935, 7.56, 8.865], [6.311, 9.922, 1.322], [9.107, 10.611, 1.69], [7.333, 0.868, 6.286], [10.137, 7.467, 5.52], [8.11, 9.75, 8.056], [1.635, 1.038, 7.642], [7.304, 3.217, 2.755], [3.712, 8.74, 5.33], [3.613, 3.447, 0.461], [3.195, 6.055, 0.385], [6.2, 3.074, 7.016], [1.732, 10.064, 10.101], [5.286, 7.653, 0.647], [7.312, 4.915, 9.061], [1.567, 2.349, 1.31], [4.622, 8.839, 2.921], [0.778, 3.677, 8.295], [7.002, 0.733, 3.609], [3.546, 9.624, 0.684], [7.146, 1.392, 8.848], [11.199, 2.375, 6.179], [1.136, 4.875, 0.865], [9.02, 5.159, 3.249], [2.515, 3.114, 6.415], [4.567, 4.751, 5.924], [3.745, 10.978, 6.68], [5.751, 10.387, 5.093], [6.13, 3.495, 11.129], [3.515, 7.96, 9.992], [6.156, 10.058, 9.726], [9.216, 6.535, 9.74], [8.832, 2.798, 7.3], [0.48, 0.573, 2.777], [7.057, 4.602, 4.989], [0.465, 5.856, 3.283], [8.859, 10.769, 10.384], [8.382, 10.16, 5.061], [10.145, 4.742, 5.886], [1.173, 5.875, 9.827], [10.689, 3.143, 2.375], [5.19, 1.971, 1.943], [2.759, 7.116, 3.388], [0.07, 6.217, 7.558], [10.112, 6.044, 0.859], [1.599, 0.208, 5.105], [5.41, 2.633, 4.499], [2.179, 9.72, 3.32], [1.411, 7.845, 0.283], [5.541, 9.106, 7.328], [11.011, 9.777, 4.126], [7.659, 1.163, 0.388], [7.526, 5.654, 0.272]], "Si": [[0.121, 1.804, 1.791], [6.214, 2.089, 3.176], [1.184, 2.555, 7.167], [4.956, 2.544, 0.441], [3.274, 8.6, 3.763], [2.515, 8.922, 10.909], [4.357, 6.86, 10.876], [2.032, 5.701, 3.648], [5.802, 3.765, 5.61], [6.54, 4.903, 10.498], [8.849, 6.584, 0.031], [1.618, 6.233, 0.029], [6.652, 9.116, 8.504], [9.078, 0.391, 0.465], [9.37, 10.24, 8.934], [10.099, 6.218, 6.534], [0.992, 10.722, 3.803], [8.008, 6.345, 8.675], [2.316, 3.781, 1.366], [8.13, 3.997, 3.906], [2.148, 11.154, 6.578], [9.798, 3.171, 6.049], [7.143, 11.199, 5.012], [7.392, 2.041, 7.39], [4.696, 9.771, 6.127], [3.016, 4.664, 6.321], [1.136, 5.296, 8.346], [4.93, 9.075, 1.362]], "Ti": [[10.539, 4.982, 2.285], [9.526, 8.868, 4.525], [0.574, 10.256, 8.685], [6.562, 0.494, 10.303], [7.997, 9.199, 1.699]]}}, "run_times": ["melt and quench on the learned potential PET-MAD-S 1.6 (with VASP's single points, to correct its pressure), 6 runs (99 to 102 atoms): 4,666 to 8,070 s each on 4 vCPUs (AMD EPYC).", "r²SCAN+rVV10 relaxation in VASP, 6 runs (99 to 102 atoms): 449 to 2,709 s each on 16 vCPUs (AMD EPYC, Intel Xeon).", "r²SCAN response to a field in VASP, 4 runs (99 to 102 atoms): 1,548 to 2,677 s each on 16 vCPUs (AMD EPYC).", "r²SCAN response to a field in VASP (again, by damped steps, as the Born charges had missed their sum rule), 2 runs (99 to 102 atoms): 2,260 to 3,185 s each on 16 vCPUs (AMD EPYC).", "r²SCAN+rVV10 force constants in VASP, 4 runs (99 to 102 atoms): 777 to 1,335 s each on 16 vCPUs (AMD EPYC).", "r²SCAN+rVV10 elastic constants in VASP, 6 runs (99 to 102 atoms): 764 to 1,533 s each on 16 vCPUs (AMD EPYC, Intel Xeon).", "HSE06 levels in VASP, 4 runs (99 to 102 atoms): 205 to 268 s each on 16 vCPUs (AMD EPYC, Intel Xeon).", "r²SCAN optical spectrum in VASP, 4 runs (99 to 102 atoms): 366 to 877 s each on 16 vCPUs (AMD EPYC, Intel Xeon)."]}